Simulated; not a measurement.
{"formula": "ZrPtGa2", "space_group": "Cmcm", "property": "Bader charges", "method": {"name": "r²SCAN, with Bader's analysis of the density", "program": "our DFT code", "known_error": "In our tests on over 100 crystals, our DFT code's and VASP's mean charges of an element differed by 0.01 e in the median, and by about 0.3 e at most, in perchlorates, where our DFT code's match a calculation with all the electrons."}, "notes": ["A Bader charge is not an oxidation state: in a salt it's usually smaller, and in an alloy it also counts how the atoms share the space.", "Our own script averages the atoms' charges, and gives any maximum of the density on a bond between two like atoms of a non-metal or metalloid to those atoms.", "Electrons between the atoms, as in an electride, count as an atom's unless the density has a maximum there.", "The values leave out spin–orbit coupling."], "values": {"mean_charges_e": {"Zr": 1.61, "Pt": -1.65, "Ga": 0.02}, "mean_basin_volumes_Å3": {"Zr": 14.7, "Pt": 22.7, "Ga": 14.9}}, "structure": {"cell": {"a": 4.245, "b": 9.88, "c": 6.408}, "sites": [["Zr", "4c", 0, 0.0799, 0.25], ["Pt", "4c", 0, 0.7934, 0.25], ["Ga", "8f", 0, 0.3754, 0.0489]], "relaxed_in": "r²SCAN", "starting_structure": "a calculated one from the Alexandria database"}, "ground_state": {"method": "r²SCAN", "program": "our DFT code", "energy_above_hull_meV_per_atom": 1, "magnetic_order": "none"}, "run_times": {"this_property": ["Our DFT code, r²SCAN single point with Bader charges (8 atoms, 648 k-points): 27 s on 4 vCPUs (AMD EPYC)."]}}